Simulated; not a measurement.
{"formula": "Y5ScIn3", "space_group": "P-62m", "property": "orbital make-up of the electronic states", "method": {"name": "r²SCAN, with Löwdin's projections of the states", "program": "our DFT code", "known_error": "In our tests on 61 crystals, our DFT code and VASP agreed within 0.05 eV on a centre and 1 point on a share nine times in ten, but another choice of orbitals often changes a share by 10 to 60% of itself, and typically moves a centre by 0.1 eV, or by 0.3 for an early metal's d and 0.7 for a metal's p."}, "notes": ["Our DFT code projects the states on free atoms' orbitals, made orthogonal by Löwdin's method, and our own script averages over energy, so counts and shares are approximate.", "A shell's centre is the mean energy of the middle 80% of its filled states, over all its element's atoms, and its marks are the means around their 10% and 90% points. Its count includes its share of the bonds, so a formally empty shell has one too.", "Energies are from the Fermi level, and states are counted down to −17 eV. A shell may have gaps between its marks, so its centre is a mean and needn't be a level. Weight in a distant band can pull a mark far out, and the centre too.", "Densities of states are of both spins, and are converged to about 5%, except beside narrow peaks and in dips. Those at the Fermi level are averaged over about 0.1 eV, so beside a steep edge they take in its tail.", "The rest of the states lies in shells that aren't named, such as most elements' outer s, or in no orbital, as between the atoms. Most metals' empty p shells aren't projected on, so their neighbours' counts and shares take in part of that weight.", "The d shells of Y and Sc are wide enough to take in part of the neighbours' states, so their weight in the filled states and at the Fermi level can be too high.", "These states are calculated without spin–orbit coupling, which would split In 5p.", "The remaining notes are on the crystal's structure and ground state.", "r²SCAN can give a metal moments that are too large, or that the real one lacks, and can choose the wrong order."], "structure": {"cell": {"a": 9.264, "c": 6.688}, "sites": [["Y", "3f", 0.3081, 0, 0], ["Y", "3g", 0.6688, 0, 0.5], ["Y", "4h", "1/3", "2/3", 0.2401], ["Sc", "2e", 0, 0, 0.2751], ["In", "3f", 0.648, 0, 0], ["In", "3g", 0.3317, 0, 0.5]], "relaxed_in": "r²SCAN", "starting_structure": "a calculated one from the Alexandria database"}, "values": {"filled_shells": {"Y 4d": {"electrons_per_atom": 2.0, "centre_eV": -1.44, "lower_mark_eV": -4.5, "upper_mark_eV": -0.3}, "Sc 3d": {"electrons_per_atom": 1.7, "centre_eV": -0.92, "lower_mark_eV": -2.8, "upper_mark_eV": -0.2}, "In 5s": {"electrons_per_atom": 1.2, "centre_eV": -5.69, "lower_mark_eV": -6.5, "upper_mark_eV": -4.1}, "In 5p": {"electrons_per_atom": 2.6, "centre_eV": -1.65, "lower_mark_eV": -3.2, "upper_mark_eV": -0.7}}, "states_at_the_fermi_level_per_eV_per_atom": 0.49, "mean_states_per_eV_per_atom_in_ranges_from_the_fermi_level": {"−1.5 to 0 eV": 0.91, "−0.3 to 0 eV": 0.73, "0 to 0.3 eV": 0.6, "0 to 1.5 eV": 0.89}, "shares_at_the_fermi_level_percent": {"Y 4d": 72, "Sc 3d": 12, "In 5p": 10, "the rest": 5}, "states_at_the_fermi_level_per_eV_per_atom_of_its_element": {"Y 4d": 0.64, "Sc 3d": 0.53, "In 5s": 0.007, "In 5p": 0.15}}, "ground_state": {"method": "r²SCAN", "program": "our DFT code", "energy_above_hull_meV_per_atom": 11, "magnetic_order": "ferromagnetic"}, "notes_on_the_results": {"notes": ["Within 1.5 eV of the Fermi level the density of states, per eV and atom and averaged over about 0.1 eV, is highest (1.49) at −0.95 eV. It stays above half of that from −1.68 to −0.68 eV, which reaches beyond those 1.5 eV. Within 1.5 eV of the Fermi level it is lowest (0.48) at +0.05 eV.", "The remaining notes are on the crystal's structure and ground state.", "The crystal's relaxation began in space group P6_3/mcm with 18 atoms in the primitive cell, and didn't keep that symmetry."]}, "run_times": {"this_property": ["Our DFT code, r²SCAN single point with density of states (36 atoms, 75 k-points, 320-point k-mesh for the density of states, spin-polarised): 9.1 min on 16 vCPUs (AMD EPYC)."]}}